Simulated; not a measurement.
{"formula": "Cs2O", "space_group": "R-3m", "property": "point defect", "of": {"defect": "Ca on Cs's site"}, "method": {"name": "HSE06 supercell at one k-point, with the atoms held where r²SCAN+rVV10 left them after a search in PBEsol, and corrected for its size", "program": "VASP 6.6.1, with our DFT code for the band gap and the permittivities, and pydefect 0.10.1 for the correction"}, "notes": ["Charges from +1 to −1 were calculated, in a supercell of 48 atoms whose images lie 11.5 Å apart. There, at one mean-value k-point, away from Γ, VASP relaxed twelve defect structures with PBEsol, and then, with r²SCAN+rVV10, the best at each charge that the defect held. A relaxation stops, often at its first step in the second functional, once it is predicted to gain under 4 meV more in the first or 8 meV in the second, and that gain is counted. One that runs out of steps may have up to 50 meV left. The size correction (after Kumagai and Oba) uses a static permittivity of 5.5 to 13.6 by axis.", "Only the nearest neighbours are listed, so longer bonds may be left out.", "The remaining notes are on the crystal's structure and ground state.", "The gap in r²SCAN+rVV10 is typically 20 to 30% too narrow, by our tests."], "caution": "Some of these results are doubtful; see the notes after them.", "structure": {"cell": {"a": 4.132, "c": 19.421}, "sites": [["Cs", "6c", 0, 0, 0.2553], ["O", "3a", 0, 0, 0]], "relaxed_in": "r²SCAN+rVV10", "starting_structure": "a measured one from the Crystallography Open Database"}, "values": {"host_band_gap_eV": 2.26, "stable_charges": [1, 0], "transition_levels": [{"charges": "+1/0", "above_valence_band_eV": 1.76, "below_conduction_band_eV": 0.5}]}, "ground_state": {"method": "r²SCAN+rVV10", "program": "our DFT code", "energy_above_hull_meV_per_atom": 0, "magnetic_order": "none"}, "notes_on_the_results": {"notes": ["VASP then ran HSE06 on three of the defect's structures and on the perfect cell, with the atoms held. Those are the states that were stable in r²SCAN or might become so, and the hybrid hasn't tested any other charge. The valence-band top is the perfect cell's highest level, moved by r²SCAN's step from its k-point to the true top, and the gap of 2.3 eV is HSE06's by our DFT code.", "As the Fermi level rises through the gap, the defect's charge goes from +1 to 0. (+1/0) lies 1.76 eV above the valence-band top and 0.50 eV below the conduction-band bottom. No negative state was found to be stable in the gap (though the crossing (0/−1) lies only 0.41 eV inside the conduction band).", "Counting from the valence-band top, the study from r²SCAN+rVV10's energies, in the same gap, has (+1/0) at 1.69 eV.", "At a charge of +1, it has 3 O at 2.19 Å, where Cs had 3 O at 2.83 Å, and lies 0.6 Å off the site. At a charge of 0, with one unpaired electron and 53% of the atoms' spin on one Ca and three Cs, it has 3 O at 2.23 Å, where Cs had 3 O at 2.83 Å, and lies 0.8 Å off the site.", "At a charge of −1 the extra electrons spread widely from each of the search's usual starting structures that settled in PBEsol, whose conduction band lies too low. So four distorted starting structures were relaxed again at a k-point where that band lies 0.84 eV higher. None gave a settled structure with those electrons localised in the gap. A DX centre isn't ruled out."], "on_the_method": {"known_error": "Twenty donors' levels were 0.13 eV from measured ones on average, but the eight deeper than 0.1 eV were 0.3 off and the worst 1.2."}}, "run_times": {"this_property": ["Our DFT code, r²SCAN single point, 2 runs (3 atoms): 4 s (108 k-points) and 6 s (500 k-points) on 4 vCPUs (AMD EPYC).", "Our DFT code, r²SCAN single point with band energies, 3 runs (3 atoms, 108 k-points): from 4 s (bands at 11 k-points) to 5 s (bands at 19 k-points) on 4 vCPUs (AMD EPYC), summing to 14 s.", "Our DFT code, HSE06 single point with band energies (3 atoms, 108 k-points, bands at 1 k-point): 6 s on 16 vCPUs (AMD EPYC).", "Our DFT code, r²SCAN single point with band energies (3 atoms, 196 k-points, bands at 4 k-points): 3 s on 4 vCPUs (AMD EPYC 9R45).", "Our DFT code, r²SCAN DFPT Γ-point phonons, permittivity and Born charges with their ground state (3 atoms, 196 k-points, further k-points of its own for the field's response): 29 s on 4 vCPUs (Intel Xeon Platinum 8488C).", "pydefect, finite-size charge corrections, 13 runs: 2 to 4 s each on 4 vCPUs, summing to 35 s.", "Its runs, timed or not, include those on the perfect crystal, and the semilocal search for the defect's structures."]}}